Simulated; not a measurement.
{"formula": "RaAu2O4", "space_group": "I4_1/a", "property": "refractive index and optical absorption", "method": {"name": "r²SCAN by independent particles, moved to HSE06's gap, without excitons, local fields, phonons or spin–orbit coupling", "program": "dft", "known_error": "In our tests on 54 crystals with direct gaps over 1.2 eV, it missed the refractive index measured below the gap by 3% on average, while Abbe numbers were about a quarter too high, and absorption near the edge was often only half the measured."}, "notes": ["If p, d or f levels of Au form a band edge, spin–orbit coupling mixes them, which can brighten a weak or forbidden transition, though not one that parity forbids.", "If this gap lies between the filled and the empty d levels of Au, excitations within that shell can absorb light far below it.", "The onsets share the error of HSE06's gap. In our one test on a compound with trivalent Cu, Ag or Au, the mixed-valent AgO, HSE06's gap was a few tenths of an eV narrower than the measured one, though it often overstates other metals' gaps between d levels.", "The remaining notes are on the crystal's structure and ground state.", "Nearly all the compounds of Ra from which the hull is built are copies of like elements' compounds, so a missing competing phase is likelier than usual.", "In our tests on compounds of Rh, Ir, Pd, Pt or Au with oxygen or a halogen, the gap in r²SCAN was typically 30 to 50% narrower than HSE06's, which may itself be too wide."], "caution": "Some of these results are doubtful; see the notes after them.", "values": {"refractive_index_at_long_wavelengths": 2.32, "electronic_permittivity": 5.39, "refractive_index_at_589_nm": 2.43, "refractive_index_at_589_nm_by_polarisation": {"across c": 2.34, "along c": 2.61}, "birefringence_at_long_wavelengths": 0.23, "birefringence_at_589_nm": 0.273, "abbe_number": 15, "onset_of_direct_absorption_at_1_per_μm_eV": 3.08, "onset_above_band_gap_eV": 0.05, "onset_of_direct_absorption_at_10_per_μm_eV": 4.01, "direct_absorption_at_589_nm_per_μm": 0, "efficiency_of_an_ideal_solar_cell_0.5_μm_thick_by_direct_absorption_percent": 3.3}, "structure": {"origin_choice": 2, "cell": {"a": 6.613, "c": 10.279}, "sites": [["Ra", "4a", 0, 0.25, 0.125], ["Au", "8d", 0, 0, 0.5], ["O", "16f", 0.1495, 0.008, 0.3304]], "relaxed_in": "r²SCAN", "starting_structure": "a guess, made by putting other elements into another crystal's structure, with its cell estimated from like compounds, by learned potentials and a fit to DFT's volumes"}, "ground_state": {"method": "r²SCAN", "program": "dft", "energy_above_hull_meV_per_atom": 0, "magnetic_order": "none"}, "notes_on_the_results": {"notes": ["Every transition is moved up by 1.21 eV, which makes the least direct gap 3.07 eV, as in HSE06. The band gap in HSE06 is 3.03 eV, and without phonons nothing is absorbed between the two.", "The transition across r²SCAN's least direct gap, at Γ, is forbidden or nearly so: its Kane energy 2|p|²/m is under 0.01 eV. No transition at that point up to 3.0 eV higher has a mean Kane energy of 1 eV.", "Up to 10 eV, the mean ε₂, smoothed by 0.1 eV, has peaks of 9.1 at 5.3 eV and 5.0 at 8.1 eV.", "Sunlight (AM1.5G) offers 1.7 mA/cm² above the band gap of 3.03 eV, of which a film 500 nm thick on a mirror, with no reflection at its front, absorbs 1.3. With only the radiative loss of a perfect absorber with that gap, a film's efficiency would be 3.3%.", "Spin–orbit coupling, which is left out, narrows the least direct gap by 0.09 eV, and may move the onsets by as much.", "In hindsight, the test on AgO probably shows no error of HSE06's."]}, "run_times": {"this_property": ["HSE06 single point with band energies (14 atoms, 4×4×4 k-mesh, bands at 3 k-points): 14 s on 32 vCPUs (AMD EPYC).", "r²SCAN single point with independent-particle optics, 2 runs (14 atoms, 75 k-points): 26 s (1 k-point for the optics, 32 empty bands) and 6.7 min (57 empty bands, k·p interpolation between the k-points) on 4 vCPUs (Intel Xeon).", "Together these used 36 vCPU-minutes."]}}